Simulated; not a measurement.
{"material": "amorphous Hf₅₅Nb₄₀Zr₅ oxide", "family": "amorphous high-κ oxides", "design": {"base": "Hf", "second": "Zr", "second_percent": 5, "third": "Nb", "third_percent": 40, "fourth": null, "fourth_percent": 0, "nitrogen": 0}, "nominal_atomic_percent": {"Hf": 17.19, "Nb": 12.5, "O": 68.75, "Zr": 1.56}, "method": "The learned potential PET-MAD-S 1.6 cooled 6 melts of about 99 atoms (starting temperature 4000 to 4400 K) at 88 to 98 K/ps, with its pressure corrected to DFT's, to 45% of their starting temperature, and then to 300 K in a few ps. r²SCAN+rVV10 then relaxed each glass's atoms and volume at 0 K. Springs kept the hot anions from pairing. So fast a quench leaves more disorder than a real glass has, and the composition may really crystallise or unmix. VASP then calculated the cells in r²SCAN+rVV10 at one k-point, without spin. A cell counts as relaxed if no force is over 0.15 eV/Å. A learned potential proposes how the ions follow a strain or a field, and directions in which it slides are pinned. That can leave one cell's modulus a fifth too high. The moduli are Voigt's averages, an upper bound. Neighbours are counted within 1.32 times the cation's usual distance to its three nearest anions, and their means are over the cations. The mean bond length averages each kind of bond's median. The formation energy is from the elements' crystals and molecules, whose runs had their own cutoff and k-meshes, with no correction. The electrons' responses are plain r²SCAN's. The spectrum is of independent electrons on a finer mesh, with the empty bands raised by HSE06's shift. Tauc's line is fitted where α is 30,000 to 200,000 per cm, and no gap is given where it ends well below the cells' lowest transitions. The index is at 633 nm, from ε∞ in a finite field, with that spectrum's dispersion.", "check_against_measurements": {"summary": "Against measurements on dense films and bulk glasses of oxides and oxynitrides, this method's mean error, and its root-mean-square error in a change, were: density 1% low and 5% (45 cases); Young's modulus 18% low and 21% (29 cases); index 1% high and 3% (34 cases); dielectric constant κ 3% low and 37% (76 cases); Tauc gap 13% low and 23% (31 cases, and 1 with no value). Over amorphous materials of all sorts, they were 1% high and 2% for 50 bond lengths, and 1% high and 13% for 53 coordination numbers. No formation energy or thermal conductivity was compared.", "properties": {"density": {"bar": "met", "least_change_taken_as_resolved": "12%"}, "Young's modulus": {"bar": "missed, with an error in a change of 21% (23% among films), against a bar of 11% and 64% for predicting no change", "least_change_taken_as_resolved": "26%"}, "refractive index": {"bar": "missed, with an error in a change of 4.1% among films, against a bar of 3.5% and 19% for predicting no change", "least_change_taken_as_resolved": "7%"}, "dielectric constant κ": {"bar": "missed, with an error in a change of 37% (45% among films), against a bar of 15% and 90% for predicting no change", "least_change_taken_as_resolved": "57%"}, "Tauc gap": {"bar": "missed, with an error in a change of 23%, against a bar of 9% and 39% for predicting no change", "least_change_taken_as_resolved": "26%"}, "mean bond length": {"bar": "missed, with an error in a change of 2.7% among films, against a bar of 2% and 22% for predicting no change", "least_change_taken_as_resolved": "4%"}, "mean coordination number": {"bar": "missed, with an error in a change of 13% (15% among films), against a bar of 10% and 69% for predicting no change", "least_change_taken_as_resolved": "17%"}}}, "density_g_per_cm3": {"mean": 7.262, "standard_error": 0.077, "cells": 6}, "youngs_modulus_gpa": {"mean": 121.531, "standard_error": 8.739, "cells": 6}, "refractive_index": {"mean": 2.189, "standard_error": 0.023, "cells": 4}, "static_dielectric_constant": {"mean": 22.61, "standard_error": 1.483, "cells": 4}, "tauc_gap_ev": {"mean": 4.289, "standard_error": 0.039, "cells": 4}, "mean_coordination": {"mean": 6.269, "standard_error": 0.06, "cells": 6}, "mean_bond_length_angstrom": {"mean": 2.068, "standard_error": 0.003, "cells": 6}, "formation_energy_ev_per_atom": {"mean": -3.349, "standard_error": 0.007, "cells": 6}, "reuss_lower_bound_on_youngs_modulus_gpa": 102.016, "neighbours": {"Hf": {"O": {"number": 6.5, "median_distance_angstrom": 2.112}}, "Nb": {"O": {"number": 5.919, "median_distance_angstrom": 1.991}}, "O": {"Hf": {"number": 1.621, "median_distance_angstrom": 2.112}, "Nb": {"number": 1.071, "median_distance_angstrom": 1.991}, "Zr": {"number": 0.159, "median_distance_angstrom": 2.139}}, "Zr": {"O": {"number": 6.5, "median_distance_angstrom": 2.139}}}, "spectrum": {"note": "Near and below the gap it includes the defect states that so fast a quench leaves.", "photon_energy_ev": [3.3, 3.8, 4.3, 4.8, 5.3, 5.8, 6.3, 6.8, 7.3], "epsilon_2": [0.0, 0.002, 0.071, 0.538, 1.867, 3.248, 4.224, 4.558, 4.843]}, "notes_on_the_results": {"remarks": ["HSE06's highest filled and lowest empty levels at Γ, which may be a defect's, lie 4.13, 4.01, 3.76, 4.04 eV apart in the cells. It puts the six levels on each side of the gap 1.08 eV further apart, on average, than r²SCAN does.", "Tauc's line is fitted to the cells' mean r²SCAN spectrum of independent electrons, raised by that much, where α is 30,000 to 200,000 cm⁻¹. α first reaches 10,000 cm⁻¹ at 4.45 eV and 100,000 cm⁻¹ at 5.05 eV.", "The cells' own indices are 2.128, 2.207, 2.182, 2.235, and those cells' mean density is 7.269 g/cm³."]}, "run_times": ["melt and quench on the learned potential PET-MAD-S 1.6 (with VASP's single points, to correct its pressure), 6 runs (96 to 103 atoms): 6,189 to 7,467 s each on 4 vCPUs (AMD EPYC).", "r²SCAN+rVV10 relaxation in VASP, 6 runs (96 to 103 atoms): 361 to 1,693 s each on 16 vCPUs (AMD EPYC, Intel Xeon).", "r²SCAN response to a field in VASP, 4 runs (96 to 103 atoms): 2,365 to 3,144 s each on 16 vCPUs (AMD EPYC).", "r²SCAN response to a field in VASP (again, by damped steps, as the Born charges had missed their sum rule) (99 atoms): 2,272 s on 16 vCPUs (Intel Xeon).", "r²SCAN+rVV10 force constants in VASP, 4 runs (96 to 103 atoms): 506 to 964 s each on 16 vCPUs (AMD EPYC, Intel Xeon).", "r²SCAN+rVV10 elastic constants in VASP, 6 runs (96 to 103 atoms): 1,247 to 2,932 s each on 16 vCPUs (AMD EPYC, Intel Xeon).", "HSE06 levels in VASP, 4 runs (96 to 103 atoms): 175 to 349 s each on 16 vCPUs (AMD EPYC, Intel Xeon).", "r²SCAN optical spectrum in VASP, 4 runs (96 to 103 atoms): 988 to 1,386 s each on 16 vCPUs (AMD EPYC, Intel Xeon)."]}